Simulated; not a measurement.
{"title": "On LaF₃(0001), one La atom takes 2 HCOO in exchange for the surface's halide", "sort": "ligand exchange", "process": "A model of a step in thermal atomic layer etching. Materials and reagents are varied systematically, so this pair needn't be a known or workable etch.", "surface": "LaF₃(0001). The reacting atom is one of the top La atoms, chosen for its low coordination. It starts with 9 F as neighbours, of which no F is terminal.", "notation": "Each energy is that of its equation's right side less the left, so it's negative where energy is released. What isn't in square brackets is a gas.", "series": [{"series": "On fluorides and fluorinated surfaces, a metal atom takes 2 HCOO in exchange for the surface's halide", "what_changes": "the surface", "here": "LaF₃(0001)"}, {"series": "On LaF₃(0001), one La atom takes 2 of an anionic ligand in exchange for the surface's halide", "what_changes": "the ligand", "here": "HCOO"}, {"series": "On LaF₃(0001), one La atom takes one HCOO after another", "what_changes": "their number", "here": 2}], "method": {"slab": "The slab was cut from the crystal, at r²SCAN+rVV10's lattice, as a stoichiometric and nonpolar one whose ending the learned potential PET-MAD chose. Both its sides were relaxed in r²SCAN+rVV10 before its lowest atoms were held. For this record DFT relaxed all but the 24 held atoms of the slab's 108 (La₂₇F₈₁), in a periodic cell of 12.39 by 12.39 Å at 60° (1.33 nm²) that is 30 Å high.", "dft": "Plane-wave PAW DFT in our DFT code, with a cutoff of 570 eV (around which the plane waves fade out), the Γ point alone, Gaussian smearing of 0.02 eV and a dipole correction. Each gas is one molecule in a box, at the same cutoff. Structures were converged on r²SCAN+rVV10's own forces, to 0.03 eV/Å unless a doubt says otherwise, by our optimiser, in which a learned potential only chooses the next point. Each energy is then a single point with a search for lower electronic states, magnetic ones included. The values in HSE06-D3(BJ), rev-vdW-DF2, RPBE and ωB97M-V are such single points on r²SCAN+rVV10's structures, and not those methods' own minima or saddles. RPBE has no dispersion term, so can put a state that dispersion binds, as it does a large adsorbed molecule, far too high.", "search": "Each changed surface was searched with the potential PET-MAD-S 1.6, learned from r²SCAN without spin, with D3(BJ) added, in 144 to 480 relaxations from random starts, short hot dynamics, ligands placed anew and hops of anions. Only forms in which every ligand is whole and bonded to the reacting atom, and no other metal atom has moved by over 1.6 Å, were counted. Those counts include a deeper search, from new starts and with more moves of anions, for the surface with 2 HCOO on its La atom and 2 F fewer and the surface without its La atom and 3 F. The vacancy was also searched without the limit on moves, which gained 0.1 eV at most. Molecules' shapes and spins were searched with the learned potential OrbMol-v2. DFT relaxed the lowest one or few of each, and its own lowest is given. A lower form may exist.", "crystal": "The bulk crystal is LaF₃ in the space group P-3c1, relaxed in r²SCAN+rVV10, with a 4×4×3 mesh of k-points."}, "known_errors": ["This sort missed our check against the temperatures at which chlorosilanes and TiCl₄ begin to etch fluoride powders, which tests only an order. Over 17 cases, the energy of an atom's whole removal from one flat face in r²SCAN+rVV10 put 28 of 38 like pairs (74%) in the measured order, where the mark was 75% and chance gives 50%. Those cases rest on seven slabs, and no other ligand or sort of surface was tested.", "A search with twice the effort and another seed led DFT to a form of one of the changed surfaces over 0.1 eV lower in 11 of 46 repeated cases (by up to 1.33 eV). Those repeats were made without any deeper search. On halides, slabs with 1.5 to 2.1 times the atoms changed 12 cases' energies by 0.076 eV on average (2.1% of their mean size), and by at most 0.22. VASP, on the same structures and where it found the same total moments, changed 26 cases' energies by 0.035 eV on average (1.3% of their mean size), and by at most 0.18. A finer k-mesh changed 24 cases' energies by 0.007 eV on average (0.2% of their mean size), and by at most 0.08.", "With two or more ligands on the atom, one search alone can miss a far lower form. ", "Molecules and crystals passed our check of the changes between like cases, against measured or tabulated enthalpies, which include the vibrations that these energies lack. r²SCAN+rVV10's mean errors, with their shares of the enthalpies' mean size, were 0.17 eV (5%) for 19 sublimations of halides, 0.10 eV (9%) for 13 gaseous dimers and adducts, 0.31 eV (33%) for 9 gas reactions that each exchange two to four F for Cl (half of it from InF₃ alone) and 0.33 eV (35%) for 4 reactions that form gaseous acetylacetonates. In the first two groups its values mostly lie above the enthalpies. On r²SCAN+rVV10's structures the four shares were 4, 8, 50 and 52% in HSE06-D3(BJ); 11, 10, 39 and 46% in rev-vdW-DF2; 43, 42, 41 and 53% in RPBE; 4, 5, 35 and 24% in ωB97M-V.", "Energies are electronic ones, extrapolated to no smearing, with no zero-point, thermal or entropy terms and no spin–orbit coupling. They hold for this slab and coverage, and the slab's size wasn't varied for this case.", "These are differences between minima. No barrier was calculated, nor any decomposition of the ligands, and each gas is the one written molecule, though some would condense or form larger ones."], "values": [{"quantity": "energy to take up the last ligand from its acid", "definition": "[the surface with 1 HCOO on its La atom and 1 F fewer] + HCOOH → [the surface with 2 HCOO on its La atom and 2 F fewer] + HF", "eV": {"r²SCAN+rVV10": -0.15, "HSE06-D3(BJ)": -0.25, "rev-vdW-DF2": -0.14, "RPBE": 0.16, "ωB97M-V": -0.24}, "agreement": "The 4 methods with dispersion agree on the sign, and span 0.11 eV, or 73% of r²SCAN+rVV10's value. RPBE, without dispersion, has the opposite sign to r²SCAN+rVV10."}, {"quantity": "energy for the atom to leave with its ligands", "definition": "[the surface with 2 HCOO on its La atom and 2 F fewer] → [the surface without its La atom and 3 F] + LaF(HCOO)₂", "eV": {"r²SCAN+rVV10": 6.19, "HSE06-D3(BJ)": 5.87, "rev-vdW-DF2": 5.26, "RPBE": 2.55, "ωB97M-V": 6.46}, "agreement": "The 4 methods with dispersion agree on the sign, and span 1.20 eV, or 19% of r²SCAN+rVV10's value. RPBE, without dispersion, has the same sign as r²SCAN+rVV10."}, {"quantity": "energy for the atom to leave as its plain halide", "definition": "[the starting surface] → [the surface without its La atom and 3 F] + LaF₃", "eV": {"r²SCAN+rVV10": 6.3, "HSE06-D3(BJ)": 5.88, "rev-vdW-DF2": 5.32, "RPBE": 3.04, "ωB97M-V": 6.5}, "agreement": "The 4 methods with dispersion agree on the sign, and span 1.18 eV, or 19% of r²SCAN+rVV10's value. RPBE, without dispersion, has the same sign as r²SCAN+rVV10."}, {"quantity": "energy of the whole removal from this site", "definition": "[the starting surface] + 2 HCOOH → [the surface without its La atom and 3 F] + LaF(HCOO)₂ + 2 HF", "eV": {"r²SCAN+rVV10": 6.05, "HSE06-D3(BJ)": 5.56, "rev-vdW-DF2": 5.18, "RPBE": 3.11, "ωB97M-V": 6.16}, "agreement": "The 4 methods with dispersion agree on the sign, and span 0.98 eV, or 16% of r²SCAN+rVV10's value. RPBE, without dispersion, has the same sign as r²SCAN+rVV10."}, {"quantity": "energy of the whole removal from the bulk crystal", "definition": "[one La atom's share of the bulk crystal] + 2 HCOOH → LaF(HCOO)₂ + 2 HF", "eV": {"r²SCAN+rVV10": 4.31, "HSE06-D3(BJ)": 4.1, "rev-vdW-DF2": 3.78, "RPBE": 2.45, "ωB97M-V": 4.39}, "agreement": "The 4 methods with dispersion agree on the sign, and span 0.61 eV, or 14% of r²SCAN+rVV10's value. RPBE, without dispersion, has the same sign as r²SCAN+rVV10."}], "states": {"about": "All of these are r²SCAN+rVV10's, unless a key names another method. An atom's number is its place in the cell, and a bonded neighbour is any atom within about 1.3 times the sum of the covalent radii. A slab's gap and edges are those of the whole thin slab at its k-points, surface states and underside included, so they aren't the material's own. Where a molecule has no bound empty level, its LUMO is a state of its box. The dipole is the whole cell's, and is positive where its positive end is on top. Numbers differ from state to state. Positions are those of the reacting atom, its ligands and their bonded neighbours, or of the atoms around a vacancy, with the vacuum along +z.", "each": [{"state": "the starting surface", "formula": "La₂₇F₈₁", "bonded_neighbours_Å": {"La27": "9 F at 2.37 to 2.97"}, "bonds_that_tie_it_to_the_surface_Å": {"La27": [2.37, 2.41, 2.42, 2.43, 2.48, 2.49, 2.51, 2.59, 2.97]}, "bader_charges_e": {"La27": 2.39}, "gap_eV": {"r²SCAN+rVV10": 6.93, "HSE06-D3(BJ)": 9.03}, "band_edges_from_the_vacuum_eV": {"r²SCAN+rVV10": {"highest_filled": -8.97, "lowest_empty": -2.04}, "HSE06-D3(BJ)": {"highest_filled": -10.04, "lowest_empty": -1.01}}, "dipole_e_Å": 0.01, "positions_Å": "La27 4.07 2.27 14.47; F65 6.55 1.16 13.26; F75 4.26 2.13 12.07; F83 3.93 4.47 13.26; F84 1.91 1.52 13.26; F85 4.13 0.00 13.67; F86 2.06 3.58 15.10; F87 6.19 3.58 14.66; F98 5.65 0.96 15.67; F99 2.54 0.83 15.67"}, {"state": "the surface with 1 HCOO on its La atom and 1 F fewer", "formula": "La₂₇CHO₂F₈₀", "other_starts_relaxed_by_dft_lie_higher_by_eV": [0.0, 0.06, 0.07], "bonded_neighbours_Å": {"La27": "8 F at 2.39 to 2.96, O108 2.57"}, "bonds_that_tie_it_to_the_surface_Å": {"La27": [2.39, 2.4, 2.44, 2.45, 2.46, 2.47, 2.55, 2.96]}, "ligands'_bonds_to_metal_atoms_Å": ["HCOO: O108–La7 2.66, O108–La27 2.57, O110–La19 2.53"], "rise_from_its_starting_place_Å": -0.03, "bader_charges_e": {"La27": 2.39, "O108": -1.31, "O110": -1.25, "sum over the ligands": -0.78}, "gap_eV": {"r²SCAN+rVV10": 5.47, "HSE06-D3(BJ)": 7.18}, "dipole_e_Å": 0.03}, {"state": "the surface with 2 HCOO on its La atom and 2 F fewer", "formula": "La₂₇C₂H₂O₄F₇₉", "other_starts_relaxed_by_dft_lie_higher_by_eV": [0.0, 0.02, 0.22], "bonded_neighbours_Å": {"La27": "8 F at 2.42 to 2.93, O113 2.47, O109 2.65"}, "bonds_that_tie_it_to_the_surface_Å": {"La27": [2.42, 2.45, 2.45, 2.47, 2.5, 2.66, 2.66, 2.93]}, "ligands'_bonds_to_metal_atoms_Å": ["HCOO: O107–La7 2.51, O109–La19 2.58, O109–La27 2.65", "HCOO: O111–La14 2.40, O113–La27 2.47"], "rise_from_its_starting_place_Å": 0.09, "bader_charges_e": {"La27": 2.39, "O107": -1.26, "O109": -1.31, "O111": -1.3, "O113": -1.28, "sum over the ligands": -1.55}, "gap_eV": {"r²SCAN+rVV10": 5.48, "HSE06-D3(BJ)": 7.24}, "band_edges_from_the_vacuum_eV": {"r²SCAN+rVV10": {"highest_filled": -7.45, "lowest_empty": -1.97}, "HSE06-D3(BJ)": {"highest_filled": -8.33, "lowest_empty": -1.09}}, "dipole_e_Å": 0.1, "positions_Å": "La7 6.29 -1.33 14.56; La14 2.10 -1.15 14.45; La19 8.36 2.38 14.52; La27 4.24 2.46 14.56; F65 6.52 1.02 13.41; F75 4.23 1.94 12.17; F83 3.70 4.39 13.14; F84 2.03 1.34 13.60; F85 4.22 -0.01 14.47; F86 2.04 3.47 15.17; F87 6.26 3.67 14.01; F97 4.34 4.93 15.53; O107 6.08 -0.18 16.77; C108 6.25 1.03 16.98; O109 6.35 1.93 16.07; H110 6.31 1.38 18.02; O111 2.05 0.13 16.49; C112 2.79 0.84 17.22; O113 3.57 1.73 16.82; H114 2.73 0.66 18.31"}, {"state": "HCOOH", "formula": "CH₂O₂", "bonded_neighbours_Å": {"H1": "O2 0.97"}, "bader_charges_e": {"H1": 0.59, "O4": -1.21}}, {"state": "HF", "formula": "HF", "bonded_neighbours_Å": {"H1": "F2 0.92"}, "bader_charges_e": {"H1": 0.72, "F2": -0.72}}, {"state": "the surface without its La atom and 3 F", "formula": "La₂₆F₇₈", "other_starts_relaxed_by_dft_lie_higher_by_eV": [0.05, 0.15], "bonded_neighbours_Å": {"F82": "La15 2.37, La26 2.47, La14 2.67", "F73": "La25 2.37, La26 2.58, La24 2.66", "F81": "La5 2.45, La24 2.46, La22 2.61", "F94": "La7 2.43, La19 2.55, La25 2.61", "F84": "La19 2.33, La22 2.37", "F83": "La7 2.31, La14 2.42", "F95": "La14 2.32, La15 2.37", "La15": "8 F at 2.37 to 2.96"}, "gap_eV": {"r²SCAN+rVV10": 6.39, "HSE06-D3(BJ)": 8.53}, "dipole_e_Å": 0.2, "positions_Å": "La15 0.14 2.26 14.46; F73 4.30 2.24 11.92; F81 4.04 4.77 13.41; F82 2.01 1.29 13.35; F83 4.10 -0.75 15.29; F84 -5.83 3.83 15.07; F94 6.53 1.07 13.49; F95 1.17 0.60 15.81"}, {"state": "LaF(HCOO)₂", "formula": "LaC₂H₂O₄F", "bonded_neighbours_Å": {"La1": "F2 2.09, O9 2.45, O3 2.45, O5 2.45, O7 2.45, C8 2.80, C4 2.80"}, "bader_charges_e": {"La1": 2.26, "F2": -0.73, "O3": -1.26, "O5": -1.26, "O7": -1.26, "O9": -1.26}, "homo_lumo_gap_eV": {"r²SCAN+rVV10": 5.71, "HSE06-D3(BJ)": 7.07}, "positions_Å": "La1 8.92 10.00 8.34; F2 10.82 10.55 9.01; O3 8.22 7.72 8.90; C4 8.43 7.32 7.72; O5 8.84 8.08 6.81; H6 8.25 6.26 7.48; O7 7.69 11.72 7.10; C8 6.95 11.97 8.09; O9 7.06 11.35 9.19; H10 6.17 12.75 8.00"}, {"state": "LaF₃", "formula": "LaF₃", "bonded_neighbours_Å": {"La1": "F2 2.10, F3 2.10, F4 2.10"}, "bader_charges_e": {"La1": 2.24, "F4": -0.75}}]}, "run_times": ["r²SCAN+rVV10 relaxation in our DFT code, with the learned potential PET-MAD choosing the steps, 15 runs (104 to 114 atoms): 36 to 265 s each on 16 vCPUs (AMD EPYC, Intel Xeon).", "r²SCAN+rVV10 single point in our DFT code, with a search for lower electronic states, 15 runs (104 to 114 atoms): 54 to 399 s each on 16 vCPUs (AMD EPYC, Intel Xeon).", "search for low forms with the learned potential PET-MAD and D3(BJ), 7 runs (104 to 114 atoms): 1,548 to 3,701 s each on 16 vCPUs (AMD EPYC, Intel Xeon).", "search for low forms with the learned potential PET-MAD and D3(BJ) (108 atoms): 1,878 s on 32 vCPUs (AMD EPYC).", "rev-vdW-DF2 single point in our DFT code, with a search for lower electronic states, 5 runs (104 to 114 atoms): 42 to 144 s each on 16 vCPUs (AMD EPYC, Intel Xeon).", "RPBE single point in our DFT code, with a search for lower electronic states, 5 runs (104 to 114 atoms): 34 to 68 s each on 16 vCPUs (AMD EPYC).", "HSE06-D3(BJ) single point in our DFT code, with a search for lower electronic states, 2 runs (104 to 108 atoms): 15 to 16 s each on one H100.", "ωB97M-V single point in our DFT code, with a search for lower electronic states, 4 runs (104 to 114 atoms): 33 to 41 s each on one H200.", "HSE06-D3(BJ) single point in our DFT code, with a search for lower electronic states (111 atoms): 1,170 s on 16 vCPUs (Intel Xeon).", "ωB97M-V single point in our DFT code, with a search for lower electronic states (111 atoms): 1,197 s on 16 vCPUs (AMD EPYC).", "HSE06-D3(BJ) single point in our DFT code, with a search for lower electronic states, 2 runs (104 to 114 atoms): 16 to 22 s each on one H200.", "search for a molecule's low forms with the learned potential OrbMol-v2, 4 runs (2 to 10 atoms): 11 to 24 s each on 8 vCPUs (AMD EPYC).", "r²SCAN+rVV10 relaxation of a molecule in our DFT code, with the learned potential OrbMol-v2 choosing the steps, 4 runs (2 to 10 atoms): 12 to 104 s each on 16 vCPUs (AMD EPYC, Intel Xeon).", "r²SCAN+rVV10 single point of a molecule in our DFT code, with a search for lower electronic states, 4 runs (2 to 10 atoms): 30 to 204 s each on 8 vCPUs (AMD EPYC, Intel Xeon).", "rev-vdW-DF2 single point of a molecule in our DFT code, with a search for lower electronic states, 4 runs (2 to 10 atoms): 18 to 89 s each on 8 vCPUs (AMD EPYC, Intel Xeon).", "RPBE single point of a molecule in our DFT code, with a search for lower electronic states, 4 runs (2 to 10 atoms): 9 to 79 s each on 8 vCPUs (AMD EPYC, Intel Xeon).", "HSE06-D3(BJ) single point of a molecule in our DFT code, with a search for lower electronic states, 3 runs (2 to 5 atoms): 19 to 28 s each on 8 vCPUs (AMD EPYC).", "ωB97M-V single point of a molecule in our DFT code, with a search for lower electronic states, 3 runs (2 to 5 atoms): 66 to 84 s each on 8 vCPUs (AMD EPYC).", "HSE06-D3(BJ) single point of a molecule in our DFT code, with a search for lower electronic states (10 atoms): 49 s on 16 vCPUs (AMD EPYC).", "ωB97M-V single point of a molecule in our DFT code, with a search for lower electronic states (10 atoms): 433 s on 16 vCPUs (Intel Xeon).", "r²SCAN+rVV10 single point of the bulk crystal in our DFT code, with a search for lower electronic states (24 atoms): 11 s on 16 vCPUs (AMD EPYC).", "rev-vdW-DF2 single point of the bulk crystal in our DFT code, with a search for lower electronic states (24 atoms): 9 s on 16 vCPUs (AMD EPYC).", "RPBE single point of the bulk crystal in our DFT code, with a search for lower electronic states (24 atoms): 9 s on 16 vCPUs (AMD EPYC).", "HSE06-D3(BJ) single point of the bulk crystal in our DFT code, with a search for lower electronic states (24 atoms): 364 s on 16 vCPUs (AMD EPYC).", "ωB97M-V single point of the bulk crystal in our DFT code, with a search for lower electronic states (24 atoms): 36 s on one H200."]}